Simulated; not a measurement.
{"formula": "Fe5AlSi4", "space_group": "P4/mmm", "property": "Bader charges", "method": {"name": "r²SCAN, with Bader's analysis of the density", "program": "our DFT code", "known_error": "In our tests on over 100 crystals, our DFT code's and VASP's mean charges of an element differed by 0.01 e in the median, and by about 0.3 e at most, in perchlorates, where our DFT code's match a calculation with all the electrons."}, "notes": ["Sites are numbered by element in the order of the structure's list, and are given only where an element's atoms differ by 0.05 e or more.", "A Bader charge is not an oxidation state: in a salt it's usually smaller, and in an alloy it also counts how the atoms share the space.", "Our own script averages the atoms' charges, and gives any maximum of the density on a bond between two like atoms of a non-metal or metalloid to those atoms.", "Electrons between the atoms, as in an electride, count as an atom's unless the density has a maximum there.", "The remaining notes are on the crystal's structure and ground state.", "r²SCAN puts the magnetic metals Cr, Fe and Co too low in energy beside many of their compounds, so one that has been made can seem unstable, most of all where that element is among its competing phases."], "structure": {"cell": {"a": 2.743, "c": 13.763}, "sites": [["Fe", "1a", 0, 0, 0], ["Fe", "2g", 0, 0, 0.1958], ["Fe", "2g", 0, 0, 0.3905], ["Al", "1d", 0.5, 0.5, 0.5], ["Si", "2h", 0.5, 0.5, 0.0995], ["Si", "2h", 0.5, 0.5, 0.2997]], "relaxed_in": "r²SCAN", "starting_structure": "a calculated one from the Alexandria database"}, "values": {"mean_charges_e": {"Fe": -0.84, "Al": 2.09, "Si": 0.53}, "charges_of_unlike_sites_e": {"Fe1": -0.52, "Fe2": -0.51, "Fe3": -1.32, "Si1": 0.55, "Si2": 0.5}, "mean_basin_volumes_Å3": {"Fe": 12.1, "Al": 4.6, "Si": 9.7}}, "ground_state": {"method": "r²SCAN", "program": "our DFT code", "energy_above_hull_meV_per_atom": 18, "magnetic_order": "none"}, "run_times": {"this_property": ["Our DFT code, r²SCAN single point with Bader charges (10 atoms, 900 k-points): 34 s on 4 vCPUs (AMD EPYC)."]}}